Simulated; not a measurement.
{"formula": "Ba3Zn6Si4TeO20", "space_group": "C2/m", "property": "effective masses", "method": {"name": "r²SCAN without spin–orbit coupling or phonons, as the bare bands' conductivity masses, averaged over each edge's carriers at 300 K", "program": "The DFT code and BoltzTraP2 26.3.1", "known_error": "We have no test on bands as narrow as its holes', whose masses depend strongly on the functional, and whose real carriers often hop as small polarons, while in our tests the electrons' masses of 12 semiconductors were 8% off HSE06's."}, "notes": ["A carrier's mass is the harmonic mean over directions.", "The distance to the next band is the least at one k-point, among the states within 0.1 eV of the edge.", "Coordinates of k are in the reciprocal axes of the conventional cell.", "The remaining notes are on the crystal's structure and ground state.", "The gap in r²SCAN is typically 20 to 30% too narrow, by our tests."], "values": {"electron_mass_mₑ": 0.46, "electron_masses_by_direction_mₑ": {"along b": 0.44, "at 2° from the normal to the ab plane": 0.46, "at 2° from a": 0.48}, "electron_density_of_states_mass_mₑ": 0.45, "effective_density_of_conduction_states_at_300_K_per_cm3": 7.5e+18, "conduction_bottom_at": "Γ", "distance_to_the_next_conduction_band_eV": 1.6, "hole_mass_mₑ": 4.7, "hole_masses_by_direction_mₑ": {"along c": 2.4, "normal to the bc plane": 7.8, "along b": 12}, "hole_density_of_states_mass_mₑ": 4.5, "effective_density_of_valence_states_at_300_K_per_cm3": 2.4e+20, "valence_top_at": "zone-boundary point k = (0, 0, 0.5)", "distance_to_the_next_valence_band_eV": 0.21}, "structure": {"cell": {"a": 15.968, "b": 11.499, "c": 5.139, "beta": 107.24}, "sites": [["Ba", "2a", 0, 0, 0], ["Ba", "4i", 0.2873, 0, 0.2514], ["Zn", "4h", 0, 0.3444, 0.5], ["Zn", "8j", 0.1435, 0.2798, 0.1717], ["Si", "8j", 0.1498, 0.131, 0.6575], ["Te", "2b", 0, 0.5, 0], ["O", "4i", 0.1101, 0, 0.5346], ["O", "4i", 0.4298, 0, 0.633], ["O", "8j", 0.0707, 0.3818, 0.8931], ["O", "8j", 0.09, 0.2258, 0.4488], ["O", "8j", 0.141, 0.1362, 0.9639], ["O", "8j", 0.2493, 0.3657, 0.3406]], "relaxed_in": "r²SCAN", "starting_structure": "a calculated one from the Materials Project"}, "ground_state": {"method": "r²SCAN", "program": "dft", "energy_above_hull_meV_per_atom": 0, "magnetic_order": "none"}, "run_times": {"this_property": ["r²SCAN single point with band energies, 6 runs (34 atoms, 24 k-points): from 12 s (bands at 5 k-points) to 47 s (bands at 320 k-points) on 16 vCPUs, summing to 3.3 min.", "BoltzTraP2, band interpolation and Boltzmann transport (34 atoms, 4 bands, 504 irreducible k-points): 13 s on 4 vCPUs (AMD EPYC).", "Together these used 54 vCPU-minutes."]}}